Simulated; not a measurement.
{"material": "amorphous Si₉₃Ti₇ oxide", "family": "silicate glasses and oxynitrides", "design": {"base": "Si", "second": "Ti", "second_percent": 7, "third": null, "third_percent": 0, "fourth": null, "fourth_percent": 0, "nitrogen": 0}, "nominal_atomic_percent": {"O": 66.67, "Si": 31.0, "Ti": 2.33}, "method": "One cell of this glass, which learned potentials quenched from the melt and DFT then relaxed. One cell's values scatter about the glass's. Springs kept the hot anions from pairing. So fast a quench leaves more disorder than a real glass has, and the composition may really crystallise or unmix. VASP then calculated the cells in r²SCAN+rVV10 at one k-point, without spin. A cell counts as relaxed if no force is over 0.15 eV/Å. A learned potential proposes how the ions follow a strain or a field, and directions in which it slides are pinned. That can leave one cell's modulus a fifth too high. The moduli are Voigt's averages, an upper bound. Neighbours are counted within 1.32 times the cation's usual distance to its three nearest anions, and their means are over the cations. The mean bond length averages each kind of bond's median. The formation energy is from the elements' crystals and molecules, whose runs had their own cutoff and k-meshes, with no correction. The electrons' responses are plain r²SCAN's. The spectrum is of independent electrons on a finer mesh, with the empty bands raised by HSE06's shift. Tauc's line is fitted where α is 30,000 to 100,000 per cm, and no gap is given where it ends well below the cells' lowest transitions. The index is at 633 nm, from ε∞ in a finite field, with that spectrum's dispersion.", "check_against_measurements": {"summary": "Against measurements on dense films and bulk glasses of oxides and oxynitrides, this method's mean error, and its root-mean-square error in a change, were: density 1% low and 5% (45 cases); Young's modulus 18% low and 21% (29 cases); index 1% high and 3% (34 cases); dielectric constant κ 3% low and 37% (76 cases); Tauc gap 13% low and 23% (31 cases, and 1 with no value). Over amorphous materials of all sorts, they were 1% high and 2% for 50 bond lengths, and 1% high and 13% for 53 coordination numbers. No formation energy or thermal conductivity was compared.", "properties": {"density": {"bar": "met", "least_change_taken_as_resolved": "12%"}, "Young's modulus": {"bar": "missed, with an error in a change of 21% (23% among films), against a bar of 11% and 64% for predicting no change", "least_change_taken_as_resolved": "26%"}, "refractive index": {"bar": "missed, with an error in a change of 4.1% among films, against a bar of 3.5% and 19% for predicting no change", "least_change_taken_as_resolved": "7%"}, "dielectric constant κ": {"bar": "missed, with an error in a change of 37% (45% among films), against a bar of 15% and 90% for predicting no change", "least_change_taken_as_resolved": "57%"}, "Tauc gap": {"bar": "missed, with an error in a change of 23%, against a bar of 9% and 39% for predicting no change", "least_change_taken_as_resolved": "26%"}, "mean bond length": {"bar": "missed, with an error in a change of 2.7% among films, against a bar of 2% and 22% for predicting no change", "least_change_taken_as_resolved": "4%"}, "mean coordination number": {"bar": "missed, with an error in a change of 13% (15% among films), against a bar of 10% and 69% for predicting no change", "least_change_taken_as_resolved": "17%"}}}, "atoms_in_the_cell": {"O": 66, "Si": 31, "Ti": 2}, "density_g_per_cm3": 2.187, "youngs_modulus_gpa": 61.237, "mean_coordination": 4.0, "mean_bond_length_angstrom": 1.634, "formation_energy_ev_per_atom": -2.987, "static_dielectric_constant": 3.872, "refractive_index": 1.474, "bulk_modulus_gpa": 30.833, "shear_modulus_gpa": 26.192, "electronic_dielectric_constant": 2.146, "hse06_gap_between_levels_at_gamma_ev": 6.069, "failures": [], "structure_from_the_learned_potential": {"cubic_cell_side_angstrom": 11.541, "positions_angstrom": {"O": [[2.27, 6.821, 3.607], [7.838, 2.15, 0.58], [8.765, 9.57, 3.639], [10.595, 7.267, 10.146], [8.269, 11.059, 11.002], [0.383, 7.808, 5.181], [4.808, 0.875, 4.936], [2.427, 5.887, 0.557], [9.08, 0.656, 4.442], [10.137, 1.181, 11.457], [6.479, 5.957, 6.987], [6.973, 4.399, 11.065], [7.943, 8.424, 10.392], [10.389, 5.128, 3.367], [1.691, 3.895, 7.971], [9.434, 3.621, 10.682], [1.78, 9.303, 3.349], [2.644, 5.934, 9.356], [10.664, 6.605, 1.166], [3.841, 11.0, 9.155], [10.515, 5.675, 5.979], [0.889, 2.807, 3.224], [5.515, 3.258, 3.496], [4.48, 4.882, 10.942], [5.733, 4.178, 8.728], [6.021, 7.855, 0.496], [10.584, 7.708, 7.476], [7.942, 3.032, 4.242], [11.494, 3.211, 0.714], [3.067, 1.056, 11.321], [2.189, 3.683, 10.537], [4.253, 10.371, 3.438], [1.382, 6.355, 7.105], [8.542, 0.024, 1.94], [0.854, 8.462, 0.085], [5.633, 9.199, 9.805], [5.896, 3.61, 6.085], [3.873, 5.156, 7.12], [8.708, 4.701, 1.428], [2.884, 2.832, 4.954], [2.91, 4.358, 2.92], [0.918, 0.939, 1.523], [1.501, 10.819, 10.342], [8.693, 7.042, 2.756], [9.884, 9.642, 9.294], [6.162, 6.562, 9.78], [9.888, 9.093, 0.365], [6.736, 5.431, 4.448], [10.084, 2.14, 2.64], [3.884, 8.323, 1.969], [2.267, 1.508, 8.919], [2.734, 10.613, 1.329], [2.854, 8.621, 5.562], [3.411, 1.431, 2.36], [5.103, 7.404, 5.456], [7.723, 7.69, 5.171], [6.744, 11.129, 3.861], [10.328, 3.112, 5.087], [5.229, 9.971, 5.802], [0.018, 2.57, 9.62], [4.164, 8.655, 7.759], [4.982, 6.15, 2.25], [0.975, 4.686, 4.889], [6.448, 8.34, 2.992], [0.827, 8.768, 8.98], [3.115, 8.734, 10.221]], "Si": [[3.137, 9.663, 2.539], [8.223, 3.715, 0.218], [10.686, 2.643, 10.956], [9.603, 5.852, 2.156], [2.412, 5.353, 7.847], [1.57, 9.192, 10.356], [2.508, 0.675, 1.254], [1.916, 3.719, 4.029], [2.687, 0.315, 9.921], [6.538, 6.643, 5.524], [6.42, 7.983, 10.492], [4.345, 8.655, 6.157], [11.519, 6.87, 6.455], [10.812, 8.344, 8.926], [10.887, 7.815, 0.121], [4.176, 9.408, 9.19], [2.897, 5.125, 10.752], [8.674, 0.734, 0.496], [1.795, 8.109, 4.457], [0.052, 2.235, 2.007], [5.294, 10.944, 4.52], [5.408, 7.68, 1.947], [10.892, 4.619, 4.82], [5.849, 5.009, 10.121], [8.969, 9.634, 10.656], [1.557, 2.919, 9.251], [8.305, 11.122, 3.474], [7.952, 8.17, 3.626], [6.561, 3.819, 4.581], [9.353, 2.235, 4.111], [5.453, 4.699, 7.226]], "Ti": [[3.155, 6.011, 2.247], [4.153, 2.139, 3.854]]}}, "structure_relaxed_by_dft": {"cubic_cell_side_angstrom": 11.537, "positions_angstrom": {"O": [[2.274, 6.817, 3.609], [7.834, 2.147, 0.596], [8.77, 9.561, 3.646], [10.61, 7.264, 10.145], [8.272, 11.053, 11.004], [0.372, 7.817, 5.166], [4.822, 0.877, 4.947], [2.399, 5.911, 0.544], [9.07, 0.656, 4.446], [10.134, 1.188, 11.466], [6.476, 5.951, 6.984], [6.949, 4.377, 11.06], [7.957, 8.415, 10.383], [10.392, 5.112, 3.359], [1.685, 3.901, 7.962], [9.419, 3.622, 10.686], [1.782, 9.302, 3.337], [2.641, 5.942, 9.34], [10.666, 6.595, 1.171], [3.844, 10.988, 9.152], [10.503, 5.681, 5.97], [0.89, 2.788, 3.235], [5.508, 3.266, 3.478], [4.466, 4.904, 10.951], [5.694, 4.182, 8.723], [6.04, 7.848, 0.5], [10.586, 7.721, 7.472], [7.937, 3.037, 4.234], [11.489, 3.223, 0.723], [3.076, 1.064, 11.31], [2.188, 3.691, 10.527], [4.248, 10.37, 3.445], [1.372, 6.359, 7.088], [8.536, 0.017, 1.946], [0.864, 8.46, 0.101], [5.643, 9.19, 9.805], [5.884, 3.612, 6.072], [3.86, 5.171, 7.093], [8.689, 4.709, 1.428], [2.899, 2.845, 4.947], [2.89, 4.355, 2.889], [0.92, 0.942, 1.504], [1.511, 10.815, 10.345], [8.695, 7.035, 2.765], [9.898, 9.644, 9.3], [6.166, 6.555, 9.777], [9.891, 9.085, 0.373], [6.729, 5.434, 4.439], [10.079, 2.137, 2.638], [3.896, 8.325, 1.964], [2.264, 1.509, 8.911], [2.749, 10.611, 1.316], [2.848, 8.612, 5.561], [3.401, 1.425, 2.369], [5.097, 7.397, 5.451], [7.726, 7.683, 5.181], [6.74, 11.109, 3.858], [10.322, 3.109, 5.088], [5.224, 9.958, 5.807], [0.019, 2.577, 9.627], [4.16, 8.637, 7.764], [4.971, 6.137, 2.239], [0.977, 4.684, 4.882], [6.446, 8.324, 3.002], [0.847, 8.76, 8.987], [3.13, 8.725, 10.237]], "Si": [[3.144, 9.662, 2.532], [8.205, 3.714, 0.225], [10.678, 2.653, 10.961], [9.6, 5.845, 2.159], [2.404, 5.361, 7.83], [1.585, 9.186, 10.368], [2.511, 0.676, 1.246], [1.917, 3.717, 4.02], [2.693, 0.319, 9.912], [6.533, 6.64, 5.522], [6.434, 7.974, 10.489], [4.337, 8.642, 6.16], [11.505, 6.88, 6.441], [10.823, 8.346, 8.925], [10.895, 7.807, 0.131], [4.183, 9.395, 9.193], [2.884, 5.14, 10.744], [8.671, 0.732, 0.505], [1.791, 8.109, 4.448], [0.054, 2.232, 2.008], [5.293, 10.935, 4.528], [5.414, 7.666, 1.946], [10.887, 4.615, 4.819], [5.831, 5.005, 10.12], [8.977, 9.629, 10.657], [1.554, 2.923, 9.242], [8.305, 11.112, 3.48], [7.953, 8.161, 3.634], [6.553, 3.822, 4.569], [9.347, 2.235, 4.11], [5.436, 4.702, 7.216]], "Ti": [[3.143, 6.011, 2.233], [4.161, 2.129, 3.856]]}}, "run_times": ["melt and quench on the learned potential PET-MAD-S 1.6 (with VASP's single points, to correct its pressure), 6 runs (99 to 102 atoms): 4,328 to 8,093 s each on 4 vCPUs (AMD EPYC).", "r²SCAN+rVV10 relaxation in VASP, 6 runs (99 to 102 atoms): 255 to 990 s each on 16 vCPUs (AMD EPYC, Intel Xeon).", "r²SCAN response to a field in VASP, 4 runs (99 to 102 atoms): 1,385 to 2,159 s each on 16 vCPUs (AMD EPYC).", "r²SCAN+rVV10 force constants in VASP, 4 runs (99 to 102 atoms): 479 to 1,034 s each on 16 vCPUs (AMD EPYC, Intel Xeon).", "r²SCAN+rVV10 elastic constants in VASP, 6 runs (99 to 102 atoms): 635 to 1,922 s each on 16 vCPUs (AMD EPYC, Intel Xeon).", "HSE06 levels in VASP, 4 runs (99 to 102 atoms): 116 to 192 s each on 16 vCPUs (AMD EPYC, Intel Xeon).", "r²SCAN optical spectrum in VASP, 4 runs (99 to 102 atoms): 381 to 863 s each on 16 vCPUs (AMD EPYC, Intel Xeon).", "r²SCAN response to a field in VASP (again, by damped steps, as the Born charges had missed their sum rule), 3 runs (99 to 102 atoms): 1,153 to 2,859 s each on 16 vCPUs (AMD EPYC, Intel Xeon)."]}